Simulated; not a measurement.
{"formula": "ZrAl2Si", "space_group": "Cmcm", "property": "electric field gradients and quadrupole couplings", "method": {"name": "r²SCAN", "program": "dft", "known_error": "In our tests on 74 crystals, 83 quadrupole couplings of various elements lay typically 10% from the measured ones, and within 25% four times in five, though small ones can be far off."}, "notes": ["The gradients are for atoms at rest. Vzz is the tensor's principal value of largest size. A coupling is the size of eQVzz/h, for the isotope's tabulated quadrupole moment Q (Stone, IAEA, INDC(NDS)-0833, 2021)."], "caution": "Some of these results are doubtful; see the notes after them.", "structure": {"cell": {"a": 3.795, "b": 9.441, "c": 7.432}, "sites": [["Zr", "4c", 0, 0.0608, 0.25], ["Al", "8f", 0, 0.3658, 0.0527], ["Si", "4c", 0, 0.769, 0.25]], "relaxed_in": "r²SCAN", "starting_structure": "a calculated one from the Alexandria database"}, "values": {"sites": {"Zr": {"Vzz_1e21_V_per_m2": -4.66, "asymmetry": 0.81, "isotope": "91Zr", "quadrupole_coupling_size_MHz": 19.8, "highest_NQR_line_MHz": 5.41}, "Al": {"Vzz_1e21_V_per_m2": 0.23, "asymmetry": 0.72, "Vzz_axis": "at 48° to its shortest bond (to Si)", "isotope": "27Al", "quadrupole_coupling_size_MHz": 0.807, "highest_NQR_line_MHz": 0.224}, "Si": {"Vzz_1e21_V_per_m2": 4.57, "asymmetry": 0.44}}}, "ground_state": {"method": "r²SCAN", "program": "dft", "energy_above_hull_meV_per_atom": 70, "magnetic_order": "none"}, "notes_on_the_results": {"notes": ["By Löwdin's projections, Al's p orbital along the axis of Vzz holds 0.71 electrons, and the two across it 0.74 each on average. These counts move charge from anions to cations, so they compare only between sites with like neighbours, and to about 0.03 electron. In our tests an imbalance of under 0.2 electron followed the gradient poorly.", "At Zr and Si, a coarser mesh of k-points may change the gradient by up to a quarter, or by 0.04 × 10²¹ V/m² where it is small.", "Where the asymmetry is near 1, Vzz's sign and axis say little.", "The remaining notes are on the crystal's structure and ground state.", "Another structure of this formula, one from Alexandria in space group I4/mmm, lies 27 meV per atom below the crystal."]}, "run_times": {"this_property": ["r²SCAN single point with electric field gradients, 2 runs (8 atoms): 8 s (1,512 k-points) and 13 s (2,880 k-points) on 16 vCPUs (Intel Xeon).", "r²SCAN single point (8 atoms, 640 k-points): 31 s on 4 vCPUs (Intel Xeon).", "Together these used 7.7 vCPU-minutes."]}}